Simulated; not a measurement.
{"formula": "ScTi2N3", "space_group": "Immm", "property": "dilute substitutional solute", "of": {"solute": "Sn"}, "method": {"name": "r²SCAN supercell, relaxed in a fixed cell and corrected for its strain", "program": "dft", "known_error": "In pure non-magnetic metals, plain r²SCAN missed 22 measured heats of solution by 0.13 eV on average and up to 0.5, 32 changes of volume by 0.6 Å³ and up to 3.8, with transition metals' the worst, and 18 bindings with a vacancy by 0.07 eV and up to 0.2, and all three heats at saturation were 0.3 to 0.7 eV too high; no compound was checked."}, "notes": ["One atom of Sn took the place of one of Ti or Sc or N in a supercell of 96 atoms that repeats every 10.6 Å, and the atoms were relaxed in the fixed cell. Each of four unlike sites was calculated.", "An element's sites are numbered in the order in which the structure lists them."], "values": {"replaces": "Ti", "heat_of_solution_from_its_element_eV": 3.39, "chemical_potential_of_the_replaced_atom_for_that_heat_from_its_element_eV": -2.86, "heat_of_solution_at_saturation_eV": 3.39, "change_of_volume_Å3_per_solute_atom": 6.8}, "structure": {"cell": {"a": 3.044, "b": 4.321, "c": 9.139}, "sites": [["Sc", "2a", 0, 0, 0], ["Ti", "4i", 0, 0, 0.3344], ["N", "2d", 0.5, 0, 0.5], ["N", "4j", 0.5, 0, 0.1728]], "relaxed_in": "r²SCAN", "starting_structure": "a calculated one from the Alexandria database"}, "ground_state": {"method": "r²SCAN", "program": "dft", "energy_above_hull_meV_per_atom": 18, "magnetic_order": "none"}, "notes_on_the_results": {"notes": ["Its heat of solution on Ti is 3.39 eV, counted from grey Sn (space group Fd-3m). That is for the growth of the host that favours the solute most, with a chemical potential, counted from the element at 0 K, of −2.86 eV for Ti, in equilibrium with N₂ gas at 1000 K and 1 bar and solid TiN from the Materials Project. The heat would be 3.65 eV on Sc, 8.29 eV on N2 and 8.52 eV on N1, in the growth that favours each. So those differences needn't be site preferences. The Sn prefers the site of Ti to that of Sc by 0.25 eV where the host is grown poorest in Ti or Sc or N. None of the compounds of Sn that were calculated would form first in that growth, so the heat at saturation is the same. The higher the heat at saturation, the less dissolves. r²SCAN puts grey tin about 0.1 eV too low beside the metal, which raises a heat that is counted from it.", "With the Sn on Ti, relaxing moves the nearest atoms: 6 N by 0.03 Å outwards. The Sn stays on the site, and as nearest neighbours has 6 N at 2.14 to 2.19 Å. By the cell's stress and the host's bulk modulus, each atom of Sn would swell the crystal by 6.8 Å³, or 67% of a mean atom's volume. For the fixed cell's strain, 0.03 eV has been taken off its energy there. For a large misfit, larger cells changed the heats by up to 0.2 eV in our three tests, and may change them by more. This state has no moments, and no run started with one on the solute.", "On Sc the Sn would change the volume by +3.5 Å³, and has 6 N at 2.13 to 2.17 Å. On N2 it would change the volume by +21.9 Å³, and has 4 Ti at 2.40 to 2.42 Å and 2 Sc at 2.47 Å. On N1 it would change the volume by +22.3 Å³, and has 4 Ti at 2.41 Å and 2 Sc at 2.43 Å.", "No site between the atoms was calculated. Each cell was relaxed again after the Sn had been pushed 0.3 Å off its place, so that no symmetry could hold it. That gained no more than 0.02 eV. A lower form may still have been missed. Zero-point motion and the entropy of vibrations are left out."]}, "run_times": {"this_property": ["Choice of a supercell: 3 s on 16 vCPUs (AMD EPYC).", "r²SCAN single point (6 atoms, 3,072 k-points): 61 s on 4 vCPUs (Intel Xeon 6975P-C).", "r²SCAN single point, 10 runs: from 16 s (6 atoms, 3,072 k-points) to 4.4 min (96 atoms, 192 k-points) on 16 vCPUs, summing to 15 min.", "r²SCAN relaxation in a fixed cell, 12 runs (96 atoms, 3×3×3 k-mesh): from 27 s to 3.3 min (both of those: 6 steps) on 16 vCPUs, summing to 19 min.", "Together these used 9.4 vCPU-hours.", "Its runs, timed or not, include those on the perfect crystal, but not any shared ones behind its elements' energies and its competing phases."]}}